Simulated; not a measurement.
{"formula": "Nb3W13", "space_group": "Amm2", "property": "relaxed structure and formation energy", "method": {"name": "r²SCAN", "program": "dft", "known_error": "On alloys and other crystals with few anions or none in our tests, it missed measured formation enthalpies by 0.05 eV per atom and volumes by 1.5% on average. Its competing phases and elements may have used any of our builds. Put on one zero, their energies agreed within 0.13 meV per atom in nine of ten, but about one magnetic run in fifty ended in another state."}, "notes": ["A learned potential took the relaxation's first steps, and DFT finished it. No distortion of lower symmetry was looked for, except any that an order of spins or orbitals brings, so the crystal may be unstable against one.", "The values with spin–orbit coupling rest on a further run, with no atom moved. All the others leave it out.", "The hull is built from a list of measured and predicted phases of these elements, in the same method. Most of those were relaxed by a learned potential and then loosely by DFT, which in a few left the potential's cell as it was.", "In our tests the cohesive energies of 22 transition metals missed by 0.4 eV per atom on average, and a compound carries its elements' errors in proportion.", "The states at the Fermi level are averaged over about 0.1 eV.", "A label such as Nb1 counts that element's sites, in the structure's order.", "The formation energy is relative to bcc Nb and bcc W.", "Our list of phases has no other structure of this formula, so none was compared."], "values": {"formation_energy_eV_per_atom": -0.041, "energy_above_hull_meV_per_atom": 11, "cohesive_energy_eV_per_atom": 7.72, "band_gap_eV": 0.0, "states_at_fermi_level_per_eV_per_atom": 0.38, "unenhanced_sommerfeld_coefficient_mJ_per_K2_per_mol_of_atoms": 0.9, "density_g_per_cm3": 17.06, "volume_Å3_per_atom": 16.23, "magnetic_order": "none", "formation_energy_with_spin_orbit_eV_per_atom": -0.036, "band_gap_with_spin_orbit_eV": 0.0, "states_at_fermi_level_with_spin_orbit_per_eV_per_atom": 0.37, "dimensions_of_bonding": 3, "is_polar": true, "nearest_neighbours_Å": {"W–W": 2.73, "Nb–W": 2.76}, "neighbours": {"Nb1": "12 W (6 at 2.76 to 2.78 and 6 at 3.16 to 3.22 Å) and 2 Nb at 2.78 Å", "Nb2": "11 W (7 at 2.77 to 2.78 and 4 at 3.18 to 3.20 Å) and 3 Nb (1 at 2.78, 1 at 3.18 and 1 at 3.20 Å)", "W1, W2 and W6": "12 W (6 at 2.73 to 2.76 and 6 at 3.16 to 3.22 Å) and 2 Nb at 2.77 to 2.78 Å", "W3 and W5": "10 W (6 at 2.75 to 2.77 and 4 at 3.16 to 3.22 Å) and 4 Nb (2 at 2.78 and 2 at 3.16 to 3.22 Å)", "W4": "13 W (7 at 2.73 to 2.75 and 6 at 3.18 to 3.20 Å) and 1 Nb at 2.76 Å", "W7": "11 W (7 at 2.75 to 2.77 and 4 at 3.18 to 3.20 Å) and 3 Nb (1 at 2.78, 1 at 3.18 and 1 at 3.20 Å)"}, "lowest_mixture_of_other_formulas": [{"formula": "NbW5", "space_group": "Cmmm", "share_of_atoms": 0.75, "formation_energy_eV_per_atom": -0.05, "structure_is_from": "Alexandria"}, {"formula": "NbW3", "space_group": "Fm-3m", "share_of_atoms": 0.25, "formation_energy_eV_per_atom": -0.062, "structure_is_by_analogy": true}], "energy_above_that_mixture_meV_per_atom": 11}, "structure": {"cell": {"a": 6.379, "b": 9.028, "c": 9.018}, "sites": [["Nb", "2a", 0, 0, 0], ["Nb", "4c", 0.2509, 0, 0.2523], ["W", "2a", 0, 0, 0.5036], ["W", "2b", 0.5, 0, 0.5037], ["W", "2b", 0.5, 0, 0.9992], ["W", "4c", 0.251, 0, 0.7505], ["W", "4d", 0, 0.2476, 0.7517], ["W", "4e", 0.5, 0.2478, 0.7514], ["W", "8f", 0.251, 0.2489, 0.5014]], "relaxed_in": "r²SCAN", "before_relaxation": {"source": "a calculated one from the Alexandria database", "space_group": "Amm2", "cell": {"a": 6.407, "b": 9.08, "c": 9.065}, "sites": [["Nb", "2a", 0, 0, 0], ["Nb", "4c", 0.251, 0, 0.2522], ["W", "2a", 0, 0, 0.5037], ["W", "2b", 0.5, 0, 0.5036], ["W", "2b", 0.5, 0, 0.9992], ["W", "4c", 0.251, 0, 0.7505], ["W", "4d", 0, 0.2476, 0.7517], ["W", "4e", 0.5, 0.2478, 0.7515], ["W", "8f", 0.2511, 0.2489, 0.5014]]}}, "notes_on_the_results": {"notes": ["The relaxed crystal is itself among the listed phases, one from Alexandria.", "No lower state came from starting with parallel spins."]}, "run_times": {"relaxation_and_ground_state": ["The learned potential PET-MAD, first guess at the structure, which DFT may not use (16 atoms): 12 s on 4 vCPUs (Intel Xeon).", "r²SCAN single point, 2 runs (16 atoms): 17 s (32 k-points, spin-polarised) and 36 s (128 k-points, light settings) on 4 vCPUs.", "r²SCAN single point, 3 runs (16 atoms): from 17 s (128 k-points, spin-polarised, light settings) to 35 s (320 k-points) on 16 vCPUs (Intel Xeon), summing to 79 s.", "r²SCAN relaxation, 2 runs (16 atoms): 22 s (320 k-points, 4 steps) and 27 s (128 k-points, 5 steps) on 16 vCPUs.", "r²SCAN single point with band energies (16 atoms, 180 k-points, bands at 154 k-points): 29 s on 16 vCPUs (AMD EPYC).", "r²SCAN single point with density of states (16 atoms, 108 k-points, 864-point k-mesh for the density of states): 19 s on 16 vCPUs (AMD EPYC).", "r²SCAN+SOC single point with density of states (16 atoms, 108 k-points, 864-point k-mesh for the density of states): 2.3 min on 16 vCPUs (Intel Xeon).", "Together these used 88 vCPU-minutes."]}}